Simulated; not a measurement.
{"formula": "Na14Cd2O9", "space_group": "P-3", "property": "point defect", "of": {"defect": "interstitial H"}, "method": {"name": "DD-RSH-CAM supercell at one k-point, with the atoms held where r²SCAN left them after a search in PBEsol, and corrected for its size", "program": "VASP 6.6.1, with our DFT code for the band gap and the permittivities, and pydefect 0.10.1 for the correction", "known_error": "Hydrogen's levels were 0.13 eV from measured ones on average in eight semiconductors."}, "notes": ["Charges from +1 to −1 were calculated, in a supercell of 75 atoms whose images lie 11.5 Å apart. There, at one mean-value k-point, away from Γ, VASP relaxed eleven defect structures with PBEsol, and then, with r²SCAN, the best at each charge that the defect held. A relaxation stops, often at its first step in the second functional, once it is predicted to gain under 4 meV more in the first or 8 meV in the second, and that gain is counted. One that runs out of steps may have up to 50 meV left. The size correction (after Kumagai and Oba) uses a static permittivity of 6.6 to 7.7 by axis.", "VASP then ran DD-RSH-CAM on four of the defect's structures and on the perfect cell, with the atoms held. Those are the states that were stable in r²SCAN or might become so, and the hybrid hasn't tested any other charge. The valence-band top is the perfect cell's highest level, moved by r²SCAN's step from its k-point to the true top, and the gap of 4.9 eV is DD-RSH-CAM's by our DFT code. DD-RSH-CAM's share of exact exchange falls from 100% at short range to 32% at long range, which is the inverse of the crystal's electronic permittivity, and is half way between at 0.4 Å.", "Only its likeliest places were calculated, so a lower one may have been missed. Only the nearest neighbours are listed, so longer bonds may be left out.", "In our tests on nine oxides of Zn, Cd or main-group metals, DD-RSH-CAM's gap was always wider than the measured one, by 0.7 eV on average. So this gap may be too wide, and levels may lie nearer one edge or both than is given.", "The remaining notes are on the crystal's structure and ground state.", "The gap of an oxide of Zn, Cd, In or tetravalent Sn in r²SCAN is often half the real one."], "caution": "Some of these results are doubtful; see the notes after them.", "values": {"host_band_gap_eV": 4.87, "stable_charges": [1, -1], "further_charges_may_be_stable": true, "transition_levels": [{"charges": "+1/-1", "above_valence_band_eV": 4.73, "below_conduction_band_eV": 0.14}]}, "structure": {"cell": {"a": 6.728, "c": 9.374}, "sites": [["Na", "2c", 0, 0, 0.2539], ["Na", "6g", 0.0411, 0.3583, 0.0922], ["Na", "6g", 0.0609, 0.6867, 0.4094], ["Cd", "2d", "1/3", "2/3", 0.7403], ["O", "1a", 0, 0, 0], ["O", "2d", "1/3", "2/3", 0.9753], ["O", "6g", 0.0388, 0.6947, 0.6598]], "relaxed_in": "r²SCAN", "starting_structure": "a calculated one from the Materials Project"}, "ground_state": {"method": "r²SCAN", "program": "our DFT code", "energy_above_hull_meV_per_atom": 2, "magnetic_order": "none"}, "notes_on_the_results": {"notes": ["As the Fermi level rises through the gap, the defect's charge goes from +1 to −1. (+1/−1) lies 4.73 eV above the valence-band top and 0.14 eV below the conduction-band bottom. It takes more than one electron at once, but there the charge 0 lies 0.05 eV higher by a hydrogen-like estimate, so near that a negative U isn't shown.", "Counting from the valence-band top, the study from r²SCAN's energies, in HSE06's gap of 2.9 eV, has (+1/0) shallow, about 0.091 eV from the conduction-band bottom by a hydrogen-like model.", "At a charge of +1, it has 1 O at 0.95 Å. At a charge of −1, it has 6 Na at 2.28 to 2.31 Å and 1 O at 2.77 Å.", "These further numbers aren't settled. Another state at a charge of 0 isn't counted, since some of the charge is in a band. If it is counted, then by DD-RSH-CAM's own states, at +1, 0 and −1, (+1/0) lies 0.32 eV below the conduction-band bottom. The energy of so spread an electron depends on the cell. At its one k-point, the perfect crystal's lowest empty level lies 0.59 eV above the conduction-band bottom, and the electron gains up to 0.55 eV by exchange with itself.", "A charge of 0 came out stable in r²SCAN, and here its energy is only an estimate, so the level that skips it may be false."]}, "run_times": {"this_property": ["Our DFT code, r²SCAN DFPT permittivity and Born charges with their ground state (25 atoms, 48 k-points, further k-points of its own for the field's response): 54 s on 16 vCPUs (AMD EPYC).", "Our DFT code, RPA@r²SCAN dielectric matrix at one q-point with its ground state (25 atoms, 4 k-points, 1,533 empty bands, 150 eV screening cutoff): 84 s on 16 vCPUs (Intel Xeon).", "Our DFT code, DD-RSH-CAM single point (25 atoms, 24 k-points): 91 s on 16 vCPUs (Intel Xeon).", "Our DFT code, r²SCAN single point (25 atoms, 24 k-points): 13 s on 4 vCPUs (AMD EPYC).", "Our DFT code, HSE06 single point (25 atoms, 24 k-points): 55 s on 16 vCPUs (AMD EPYC).", "Our DFT code, r²SCAN single point with band energies (25 atoms, 48 k-points, bands at 4 k-points): 16 s on 4 vCPUs (AMD EPYC).", "Our DFT code, r²SCAN DFPT Γ-point phonons, permittivity and Born charges with their ground state (25 atoms, 48 k-points, further k-points of its own for the field's response): 73 s on 16 vCPUs (AMD EPYC).", "pydefect, finite-size charge corrections, 13 runs: 2 to 5 s each on 4 vCPUs, summing to 38 s.", "Its runs, timed or not, include those on the perfect crystal, and the semilocal search for the defect's structures."]}}